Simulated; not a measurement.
{"series": "Ta((CH3)3CN)(N(CH3)2)3* → Ta(CH3C(CH2)(CH3)N)(N(CH3)2)3* + H*, on the clean faces of conductors", "what_changes": "the face", "about": "These values are gathered from the members' own records, and the series may have further members that aren't given here. A pair of members is compared in the methods that have both. The methods disagree on it if two put it in opposite orders, each by more than any stated margin, and it's otherwise too close to tell if one is within that margin. Signs are counted likewise. A percentage is null where the mean size is within the margin. Agreement between methods doesn't show that they're right.", "quantities": [{"quantity": "the reaction's energy, in eV", "methods_and_checks": ["Plane-wave PAW DFT. rev-vdW-DF2 made the structures and vibrations, from starts that learned potentials proposed, and r²SCAN+rVV10, optB88-vdW and RPBE are single points on those structures. optB88-vdW is close kin to rev-vdW-DF2, so their agreement shows little, and RPBE has no dispersion, so it binds large fragments too weakly. A star marks what is adsorbed. Each fragment is alone in its cell on a clean face, where a film that grows is crowded and rough. Energies are electronic, with no zero-point energy unless they say so. Against 9 binding energies of H, O and small molecules on Ru, Rh and Ir, derived from measurements, the mean absolute error was 0.33 eV (29% of the mean size) in rev-vdW-DF2, 0.49 (43%) in r²SCAN+rVV10, 0.33 (29%) in optB88-vdW and 0.29 (25%) in RPBE. In rev-vdW-DF2, all of them were too strong. RPBE's error is mostly that of NH₃ and two alkanes, which it binds too weakly or not at all. In rev-vdW-DF2, 7 differences between them of over 0.2 eV (0.61 on average) were 25% off, and 100% had the right sign. So rev-vdW-DF2 missed our pass mark (0.2 eV and 25%, with differences under 50% off and 85% right in sign). Trends between faces are barely tested. No measured case had a halogen, a precursor or a large ligand, or was on Mo or a compound. In all 26 whole reactions that were checked against tabulated enthalpies (of metal halides, carbonyls and RuO₄), all four methods put the way from the gaseous precursor to the film too far uphill, by a mean 1.6 to 1.9 eV a molecule (47% to 57% of the mean size). Their spread doesn't show this error, and how it's shared among the steps is unknown."], "members": [{"member": "Al₃Ta(110)", "rev-vdW-DF2": 0.17, "r²SCAN+rVV10": 0.21, "optB88-vdW": 0.14, "RPBE": 0.24}, {"member": "TaSi₂(10-12)", "note": "Ta((CH3)3CN)(N(CH3)2)3* is taken as it lands from the gas, with no full bond from its Ta to the slab. A form with one may be much lower, and may be the one in which it lands on another face.", "rev-vdW-DF2": -0.31, "r²SCAN+rVV10": -0.46, "optB88-vdW": -0.23, "RPBE": 0.14}, {"member": "ε-TaN(10-11)", "rev-vdW-DF2": -0.73, "r²SCAN+rVV10": -0.82, "optB88-vdW": -0.75, "RPBE": -0.53}], "agreement": {"margin": 0.05, "all methods but RPBE": {"on_each_member's_sign": {"agree": 3, "disagree": 0}, "on_each_pair's_order": {"agree": 3, "disagree": 0}}, "all methods": {"on_each_member's_sign": {"agree": 2, "disagree": 1}, "on_each_pair's_order": {"agree": 3, "disagree": 0}}, "r²SCAN+rVV10 against rev-vdW-DF2": {"on_each_member's_sign": {"agree": 3, "disagree": 0}, "on_each_pair's_order": {"agree": 3, "disagree": 0}, "mean_difference": -0.0667, "mean_absolute_difference_as_percent_of_the_mean_size": 23.1, "mean_absolute_difference_in_changes_between_members_as_percent_of_their_mean_size": 21.1}, "optB88-vdW against rev-vdW-DF2": {"on_each_member's_sign": {"agree": 3, "disagree": 0}, "on_each_pair's_order": {"agree": 3, "disagree": 0}, "mean_difference": 0.01, "mean_absolute_difference_as_percent_of_the_mean_size": 10.7, "mean_absolute_difference_in_changes_between_members_as_percent_of_their_mean_size": 12.2}, "RPBE against rev-vdW-DF2": {"on_each_member's_sign": {"agree": 2, "disagree": 1}, "on_each_pair's_order": {"agree": 3, "disagree": 0}, "mean_difference": 0.24, "mean_absolute_difference_as_percent_of_the_mean_size": 59.5, "mean_absolute_difference_in_changes_between_members_as_percent_of_their_mean_size": 42.2}}}, {"quantity": "the barrier, as the rise from the reactants to the highest of them, the top and the products, in eV", "methods_and_checks": ["Plane-wave PAW DFT. rev-vdW-DF2 made the structures and vibrations, from starts that learned potentials proposed, and r²SCAN+rVV10, optB88-vdW and RPBE are single points on those structures. optB88-vdW is close kin to rev-vdW-DF2, so their agreement shows little, and RPBE has no dispersion, so it binds large fragments too weakly. A star marks what is adsorbed. Each fragment is alone in its cell on a clean face, where a film that grows is crowded and rough. Energies are electronic, with no zero-point energy unless they say so. Against 15 barriers of small molecules on Ru, Rh, Ir and NiAl, derived from measurements (three are those of functionals that match molecular beams, one of them RPBE), the mean absolute error was 0.41 eV (46% of the mean size) in rev-vdW-DF2, 0.50 (55%) in r²SCAN+rVV10, 0.35 (39%) in optB88-vdW and 0.16 (18%) in RPBE. On average rev-vdW-DF2 put the 7 from the gas 0.56 eV (77%) too low, the 5 splittings on the surface 0.29 eV (31%) too low and the 3 recombinations 0.28 eV (22%) too high. In rev-vdW-DF2, 29 differences between them of over 0.2 eV (0.87 on average) were 58% off, and 86% had the right sign. So rev-vdW-DF2 missed our pass mark (0.2 eV and 25%, with differences under 50% off and 85% right in sign). RPBE met it. Trends between faces are barely tested. No measured case had a halogen, a precursor or a large ligand, or was on Mo or a silicide. In all 26 whole reactions that were checked against tabulated enthalpies (of metal halides, carbonyls and RuO₄), all four methods put the way from the gaseous precursor to the film too far uphill, by a mean 1.6 to 1.9 eV a molecule (47% to 57% of the mean size). Their spread doesn't show this error, and how it's shared among the steps is unknown."], "members": [{"member": "Al₃Ta(110)", "rev-vdW-DF2": 1.38, "r²SCAN+rVV10": 1.39, "optB88-vdW": 1.45, "RPBE": 1.5}, {"member": "TaSi₂(10-12)", "note": "Ta((CH3)3CN)(N(CH3)2)3* is taken as it lands from the gas, with no full bond from its Ta to the slab. A form with one may be much lower, and may be the one in which it lands on another face.", "rev-vdW-DF2": 1.42, "r²SCAN+rVV10": 1.43, "optB88-vdW": 1.6, "RPBE": 2.35}, {"member": "ε-TaN(10-11)", "rev-vdW-DF2": 0.43, "r²SCAN+rVV10": 0.35, "optB88-vdW": 0.52, "RPBE": 0.68}], "agreement": {"margin": 0.05, "all methods but RPBE": {"on_each_member's_sign": {"agree": 3, "disagree": 0}, "on_each_pair's_order": {"agree": 2, "disagree": 0, "too_close_to_tell": 1}}, "all methods": {"on_each_member's_sign": {"agree": 3, "disagree": 0}, "on_each_pair's_order": {"agree": 2, "disagree": 0, "too_close_to_tell": 1}}, "r²SCAN+rVV10 against rev-vdW-DF2": {"on_each_member's_sign": {"agree": 3, "disagree": 0}, "on_each_pair's_order": {"agree": 2, "disagree": 0, "too_close_to_tell": 1}, "mean_difference": -0.02, "mean_absolute_difference_as_percent_of_the_mean_size": 3.1, "mean_absolute_difference_in_changes_between_members_as_percent_of_their_mean_size": 9.1}, "optB88-vdW against rev-vdW-DF2": {"on_each_member's_sign": {"agree": 3, "disagree": 0}, "on_each_pair's_order": {"agree": 2, "disagree": 0, "too_close_to_tell": 1}, "mean_difference": 0.113, "mean_absolute_difference_as_percent_of_the_mean_size": 10.5, "mean_absolute_difference_in_changes_between_members_as_percent_of_their_mean_size": 11.1}, "RPBE against rev-vdW-DF2": {"on_each_member's_sign": {"agree": 3, "disagree": 0}, "on_each_pair's_order": {"agree": 2, "disagree": 0, "too_close_to_tell": 1}, "mean_difference": 0.433, "mean_absolute_difference_as_percent_of_the_mean_size": 40.2, "mean_absolute_difference_in_changes_between_members_as_percent_of_their_mean_size": 81.8}}}]}